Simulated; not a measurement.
{"material": "amorphous SiO₂/largely crystalline HfO₂ with an oxide layer of 75% Al and 25% Te", "family": "dipole layers between amorphous silica and largely crystalline hafnia", "design": {"dopant": "Al", "codopant": "Te", "share": 25}, "added_cations_1e14_per_cm2": {"Al": 5.44, "Te": 1.81}, "method": "Learned potentials made this structure. NEP89 quenched the two films, and PET-MAD relaxed them, and then, with every mass set to 25 u, melted the middle of the stack at 5000 K, held it at 3200 K for 4.5 ps, cooled it to 1400 K in 9 ps and then to 100 K, and relaxed it. r²SCAN at 500 eV (PAW, Γ point, dipole correction) then relaxed it for up to 12 steps, towards 0.12 eV/Å. Atoms tagged 0 stayed where the potentials put them, and those tagged 2 moved as one body. The undoped stacks' and crystalline oxides' values were calculated beforehand in the DFT code, with the same PAW files. A threshold shift is the vacuum step of a blank, which is the same stack with a layer of HfO₂, less this stack's.", "check_against_measurements": "This method missed its check: for six elements, differences between mean shifts were 0.32 V off, where 0.25 was allowed and predicting no change gives 0.44. That supports a large change's direction, and not its size. The other quantities are unchecked. Measured with Al alone, in other stacks: +40 mV for each 10¹⁴/cm² (Suarez-Segovia et al., IEEE Electron Device Letters), and +0.12 V for 0.56 nm of its oxide (Zheng et al., IEEE Transactions on Electron Devices, 2022). No measured shift was compared for Te.", "limits": "There is no silicon channel, gate metal or fixed charge, and the layer was put at the interface by hand. The potentials have no explicit long-range electrostatics. PET-MAD's energies favour large dipoles more than r²SCAN's do, so it probably exaggerates differences between layers. The slab's free faces can set its gap. The melt's height is fixed by an assumed volume for each oxide, which the added thickness mostly repeats.", "note": "This is one small glass. Its step scatters from glass to glass by 0.6 to 1.2 V, depending on the layer, so only the mean of many is a prediction. A state's shares are as the DFT code divides it among the atoms, and another division would give other shares.", "zero_of_the_shifts": "The blank only adds HfO₂ to HfO₂, which should shift nothing, yet its vacuum step lies 0.26 ± 0.05 V from that of the stack with no layer, for an unknown cause. So the zero of these shifts is unsure by about that much, and those from the blank were mostly more negative than the measured ones. This layer's mean shift is negative from the blank and positive from the stack with no layer, so the calculation doesn't show which way it moves a threshold.", "threshold_shift_of_all_cells_V": {"mean": -0.056, "standard_error": 0.079, "cells": 127, "mean_from_the_stack_with_no_layer": 0.21}, "r2SCAN": {"vacuum_step_hafnia_less_silica_eV": -1.192, "slab_gap_eV": 3.508, "highest_filled_state_shares": {"Si": 0.0, "O": 0.96, "Hf": 0.04, "Al": 0.01, "Te": 0.0}, "lowest_empty_state_shares": {"Si": 0.02, "O": 0.43, "Hf": 0.05, "Al": 0.0, "Te": 0.5}, "threshold_shift_V": -0.348, "largest_force_left_eV_per_angstrom": 0.114, "dopants": {"Al": {"effective_coordination_number": 4.09, "oxygen_bond_angstrom": 1.792, "share_of_its_oxygens_on_Si": 0.42, "share_of_its_oxygens_on_Hf": 0.54}, "Te": {"effective_coordination_number": 3.27, "oxygen_bond_angstrom": 1.917, "share_of_its_oxygens_on_Si": 0.43, "share_of_its_oxygens_on_Hf": 0.43}}, "Si_O_Si_bridges": 40, "oxygens_on_one_Si": 16, "O_O_bonds": 0}, "structure_from_the_learned_potentials": {"cell_angstrom": [10.5, 10.5, 29.0], "elements": "Si O Si O O O O Si Si Si O Si Si O O O O O Si O O O Si Si O O Si O O Si Si O Si O O O O O Si O O Si O O O O O Si Si O O O O Si Si O O O O O O Si Si O O O O Si O Si O O O Hf Hf O Hf Hf O Hf Hf O O O O O O O O O Hf Hf Hf O O O O O O O Hf Hf Hf Hf O O O O Hf O O O Hf O O Hf O O O O O Hf O O O O O Hf O O O O Hf O Hf Hf Hf Hf O O O O O Hf O O O Al O Al O O Al Te Al Te O O O O O O Al Al O", "tags": "111110010000110110011101010101100001001110000101001011000001110010111011222111211211211111222111121211121212111112122212112122121112111112111221111111111111111111111", "positions_angstrom": [[6.422, 6.886, 9.687], [2.024, 7.843, 15.262], [0.646, 3.742, 10.481], [3.288, 1.926, 11.808], [7.241, 0.344, 9.808], [4.228, 0.771, 5.973], [3.615, 0.023, 8.328], [10.298, 6.439, 10.095], [8.544, 1.323, 6.089], [1.654, 8.799, 6.593], [7.317, 7.693, 6.07], [6.32, 3.353, 6.125], [3.863, 4.124, 15.185], [7.188, 3.315, 10.052], [10.498, 6.438, 8.514], [6.565, 5.744, 10.869], [9.993, 4.865, 10.461], [3.289, 8.769, 6.424], [4.272, 9.977, 6.943], [6.604, 8.377, 10.373], [7.454, 4.167, 12.76], [5.366, 6.37, 17.738], [1.027, 1.058, 5.804], [5.884, 3.024, 9.098], [3.034, 5.487, 7.99], [4.922, 1.858, 9.632], [7.544, 6.204, 6.713], [9.118, 7.237, 10.884], [8.376, 9.32, 7.953], [4.718, 1.621, 11.201], [6.703, 4.188, 11.351], [3.107, 3.1, 7.099], [0.102, 6.146, 6.935], [7.594, 2.522, 5.54], [7.888, 10.376, 5.673], [8.939, 9.53, 14.736], [9.104, 5.886, 6.406], [1.35, 9.315, 8.135], [0.304, 0.79, 10.863], [9.758, 0.015, 9.885], [1.21, 6.878, 10.716], [2.081, 4.222, 7.634], [1.308, 1.248, 7.41], [0.946, 4.78, 6.627], [2.177, 1.953, 5.026], [10.43, 2.362, 10.784], [8.712, 1.345, 7.733], [6.695, 9.884, 10.988], [7.343, 9.203, 6.673], [6.665, 4.953, 6.133], [8.012, 7.634, 17.412], [1.139, 9.95, 5.546], [5.35, 0.169, 11.542], [4.059, 5.566, 9.241], [8.544, 0.18, 8.857], [5.803, 9.532, 7.065], [6.145, 2.661, 7.604], [0.892, 7.412, 6.285], [7.179, 6.339, 8.292], [7.677, 7.621, 13.332], [1.46, 3.716, 9.065], [7.643, 9.199, 13.761], [2.012, 0.276, 8.521], [4.918, 3.121, 5.288], [1.655, 4.202, 11.725], [10.025, 1.533, 5.444], [1.72, 0.623, 10.053], [2.279, 6.384, 14.698], [5.112, 4.409, 8.988], [3.613, 2.255, 5.799], [4.845, 6.969, 9.239], [7.623, 9.965, 12.343], [2.006, 9.611, 22.125], [9.012, 7.94, 23.255], [0.272, 5.503, 21.647], [2.721, 6.593, 13.181], [8.964, 2.591, 21.022], [7.096, 3.688, 14.67], [9.021, 4.514, 22.152], [1.819, 1.861, 16.965], [5.418, 7.704, 19.434], [7.262, 6.695, 23.383], [5.458, 1.517, 19.17], [7.326, 1.045, 20.861], [5.51, 1.548, 22.829], [0.344, 6.244, 19.697], [0.164, 8.762, 20.072], [0.108, 0.852, 17.535], [2.909, 3.004, 15.807], [3.17, 0.318, 16.945], [3.753, 0.212, 22.662], [7.254, 0.212, 22.674], [5.509, 7.948, 23.248], [1.848, 9.911, 18.833], [3.792, 3.594, 20.642], [7.109, 8.751, 19.977], [2.237, 2.169, 18.864], [3.764, 9.134, 23.965], [1.071, 10.432, 15.155], [9.012, 1.544, 22.845], [8.946, 2.15, 17.121], [7.281, 5.596, 17.509], [3.82, 0.207, 18.929], [3.772, 5.507, 21.645], [3.754, 6.321, 19.706], [2.011, 1.548, 22.827], [9.554, 5.499, 17.523], [2.001, 7.041, 21.448], [7.061, 0.115, 19.035], [3.6, 1.053, 20.842], [8.925, 9.943, 18.89], [3.85, 8.924, 20.022], [2.084, 2.566, 20.985], [5.522, 4.52, 22.142], [7.734, 5.418, 15.468], [0.251, 0.21, 22.672], [5.503, 7.04, 21.443], [3.762, 6.693, 23.386], [5.318, 3.235, 11.7], [0.258, 9.13, 23.974], [5.454, 9.571, 18.222], [8.929, 7.908, 19.425], [7.252, 9.133, 23.974], [0.293, 3.653, 20.413], [2.021, 4.518, 22.144], [0.262, 6.689, 23.392], [7.375, 6.162, 19.574], [7.277, 5.504, 21.645], [7.237, 3.588, 20.662], [8.975, 3.091, 15.123], [0.219, 3.339, 16.918], [5.511, 9.613, 22.113], [1.734, 9.202, 16.617], [10.493, 8.519, 17.262], [0.57, 4.578, 18.559], [9.832, 4.926, 15.624], [5.514, 2.599, 21.021], [2.008, 7.943, 23.254], [7.412, 0.653, 16.915], [2.739, 7.672, 17.764], [0.271, 1.031, 20.737], [9.015, 7.037, 21.447], [9.006, 9.607, 22.128], [2.027, 7.988, 19.662], [6.608, 1.642, 14.457], [7.539, 3.613, 17.32], [0.25, 0.379, 12.388], [0.138, 9.901, 13.797], [1.098, 5.27, 14.807], [9.182, 8.179, 16.184], [2.325, 4.903, 17.989], [6.336, 9.42, 14.744], [0.124, 10.446, 19.198], [9.412, 6.88, 12.915], [2.242, 5.978, 11.693], [5.882, 0.513, 15.732], [9.647, 6.947, 15.036], [8.856, 2.129, 19.063], [3.468, 5.692, 15.722], [3.755, 4.191, 13.607], [5.377, 3.914, 15.664], [3.598, 5.255, 10.795], [3.421, 3.664, 12.027], [3.566, 6.094, 17.696], [0.043, 8.341, 12.948]]}, "structure_after_r2SCAN": {"cell_angstrom": [10.5, 10.5, 29.0], "elements": "Si O Si O O O O Si Si Si O Si Si O O O O O Si O O O Si Si O O Si O O Si Si O Si O O O O O Si O O Si O O O O O Si Si O O O O Si Si O O O O O O Si Si O O O O Si O Si O O O Hf Hf O Hf Hf O Hf Hf O O O O O O O O O Hf Hf Hf O O O O O O O Hf Hf Hf Hf O O O O Hf O O O Hf O O Hf O O O O O Hf O O O O O Hf O O O O Hf O Hf Hf Hf Hf O O O O O Hf O O O Al O Al O O Al Te Al Te O O O O O O Al Al O", "tags": "111110010000110110011101010101100001001110000101001011000001110010111011222111211211211111222111121211121212111112122212112122121112111112111221111111111111111111111", "positions_angstrom": [[6.424, 6.905, 9.677], [2.032, 7.883, 15.186], [0.656, 3.774, 10.488], [3.301, 1.956, 11.806], [7.232, 0.361, 9.784], [4.228, 0.771, 5.973], [3.615, 0.023, 8.328], [10.304, 6.468, 10.09], [8.544, 1.323, 6.089], [1.654, 8.799, 6.593], [7.317, 7.693, 6.07], [6.32, 3.353, 6.125], [3.903, 4.163, 15.17], [7.2, 3.332, 10.027], [10.498, 6.438, 8.514], [6.571, 5.764, 10.855], [10.004, 4.899, 10.479], [3.289, 8.769, 6.424], [4.272, 9.977, 6.943], [6.604, 8.395, 10.364], [7.505, 4.19, 12.715], [5.362, 6.38, 17.674], [1.027, 1.058, 5.804], [5.888, 3.043, 9.09], [3.034, 5.487, 7.99], [4.913, 1.887, 9.626], [7.544, 6.204, 6.713], [9.135, 7.286, 10.861], [8.376, 9.32, 7.953], [4.728, 1.647, 11.197], [6.726, 4.207, 11.326], [3.107, 3.1, 7.099], [0.102, 6.146, 6.935], [7.594, 2.522, 5.54], [7.888, 10.376, 5.673], [8.956, 9.553, 14.698], [9.104, 5.886, 6.406], [1.35, 9.315, 8.135], [0.306, 0.822, 10.853], [9.756, 0.04, 9.886], [1.222, 6.902, 10.702], [2.081, 4.222, 7.634], [1.308, 1.248, 7.41], [0.946, 4.78, 6.627], [2.177, 1.953, 5.026], [10.436, 2.395, 10.782], [8.712, 1.345, 7.733], [6.692, 9.905, 10.968], [7.343, 9.203, 6.673], [6.665, 4.953, 6.133], [8.015, 7.629, 17.336], [1.139, 9.95, 5.546], [5.348, 0.186, 11.525], [4.071, 5.576, 9.224], [8.544, 0.18, 8.857], [5.803, 9.532, 7.065], [6.145, 2.661, 7.604], [0.892, 7.412, 6.285], [7.179, 6.339, 8.292], [7.709, 7.657, 13.283], [1.465, 3.732, 9.071], [7.662, 9.226, 13.716], [2.012, 0.276, 8.521], [4.918, 3.121, 5.288], [1.672, 4.235, 11.725], [10.025, 1.533, 5.444], [1.72, 0.642, 10.047], [2.301, 6.42, 14.638], [5.131, 4.432, 8.958], [3.613, 2.255, 5.799], [4.846, 6.985, 9.231], [7.64, 10.005, 12.306], [1.993, 9.583, 22.046], [8.999, 7.912, 23.176], [0.26, 5.475, 21.567], [2.8, 6.625, 13.136], [8.946, 2.558, 20.941], [7.103, 3.701, 14.609], [9.008, 4.486, 22.073], [1.833, 1.873, 16.901], [5.4, 7.714, 19.367], [7.25, 6.667, 23.304], [5.448, 1.51, 19.095], [7.307, 1.026, 20.792], [5.497, 1.52, 22.75], [0.344, 6.227, 19.622], [0.144, 8.751, 20.012], [0.123, 0.853, 17.488], [2.976, 3.019, 15.785], [3.178, 0.324, 16.896], [3.74, 0.184, 22.583], [7.241, 0.184, 22.594], [5.496, 7.92, 23.169], [1.843, 9.9, 18.776], [3.779, 3.576, 20.572], [7.099, 8.739, 19.918], [2.234, 2.161, 18.801], [3.752, 9.106, 23.886], [1.096, 10.481, 15.116], [9.0, 1.516, 22.766], [8.954, 2.129, 17.039], [7.267, 5.608, 17.418], [3.82, 0.192, 18.874], [3.76, 5.478, 21.566], [3.742, 6.297, 19.623], [1.999, 1.52, 22.748], [9.582, 5.523, 17.429], [1.988, 7.013, 21.369], [7.071, 0.111, 18.964], [3.595, 1.043, 20.772], [8.919, 9.914, 18.8], [3.835, 8.908, 19.974], [2.07, 2.545, 20.909], [5.51, 4.492, 22.063], [7.774, 5.422, 15.385], [0.239, 0.182, 22.593], [5.49, 7.012, 21.363], [3.749, 6.665, 23.306], [5.346, 3.25, 11.692], [0.245, 9.102, 23.894], [5.449, 9.565, 18.163], [8.911, 7.89, 19.362], [7.239, 9.105, 23.894], [0.269, 3.633, 20.322], [2.009, 4.49, 22.064], [0.25, 6.661, 23.313], [7.399, 6.128, 19.485], [7.265, 5.476, 21.566], [7.224, 3.565, 20.594], [8.971, 3.08, 15.047], [0.22, 3.332, 16.841], [5.498, 9.585, 22.034], [1.742, 9.221, 16.568], [10.509, 8.525, 17.195], [0.56, 4.582, 18.482], [9.848, 4.922, 15.548], [5.499, 2.574, 20.949], [1.996, 7.915, 23.174], [7.388, 0.655, 16.833], [2.743, 7.674, 17.704], [0.252, 1.008, 20.655], [9.002, 7.009, 21.368], [8.993, 9.579, 22.048], [2.001, 7.975, 19.596], [6.547, 1.681, 14.431], [7.606, 3.63, 17.246], [0.264, 0.42, 12.378], [0.156, 9.93, 13.772], [1.108, 5.312, 14.71], [9.194, 8.184, 16.133], [2.312, 4.897, 17.912], [6.346, 9.452, 14.674], [0.115, 10.421, 19.119], [9.438, 6.921, 12.886], [2.267, 6.011, 11.666], [5.859, 0.509, 15.672], [9.655, 6.965, 14.977], [8.793, 2.064, 18.982], [3.461, 5.722, 15.68], [3.811, 4.204, 13.59], [5.421, 4.015, 15.668], [3.612, 5.259, 10.774], [3.441, 3.692, 12.015], [3.562, 6.094, 17.655], [0.066, 8.375, 12.922]]}, "run_times": ["melt and quench of 2 cells with the learned potential PET-MAD, 64 runs (165 atoms): 1,908 to 4,987 s each on 4 vCPUs (AMD EPYC, Intel Xeon).", "r²SCAN relaxation, 128 runs (165 atoms): 108 to 736 s each on 16 vCPUs (AMD EPYC, Intel Xeon).", "HSE06 single point, 4 runs (165 atoms): 373 to 729 s each on 16 vCPUs (AMD EPYC, Intel Xeon)."]}